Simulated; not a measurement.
{"formula": "Ba3RhAu", "space_group": "P2_1/m", "property": "plasma frequency and Fermi velocity", "method": {"name": "r²SCAN", "program": "The DFT code and BoltzTraP2 26.3.1", "known_error": "In our tests on 28 metals, its plasma frequencies missed the measured ones by 13% in the median and were mostly too high, most of all in the magnets Fe and FeSn, at 1.7 and 2.6 times the measured."}, "notes": ["BoltzTraP2 interpolated the bands from 1131 irreducible k-points. The sums over the Fermi surface are at 300 K, without spin–orbit coupling. The plasma frequency is Drude's, unscreened. All electrons are taken to have one mean free path λ, which isn't calculated. Correlations that make electrons heavier are left out."], "structure": {"cell": {"a": 9.309, "b": 4.418, "c": 9.603, "beta": 103.23}, "sites": [["Ba", "2e", 0.0666, 0.25, 0.3379], ["Ba", "2e", 0.2521, 0.25, 0.977], ["Ba", "2e", 0.6076, 0.25, 0.3604], ["Rh", "2e", 0.1828, 0.25, 0.6874], ["Au", "2e", 0.6783, 0.25, 0.7387]], "relaxed_in": "r²SCAN", "starting_structure": "a calculated one from the Alexandria database"}, "values": {"plasma_frequency_eV": 2.06, "rms_fermi_velocity_1e5_m_per_s": 3.78, "resistivity_times_mean_free_path_1e-16_ohm_m2": 47.0, "lowest_plasma_frequency_eV": 1.49, "highest_plasma_frequency_eV": 2.3, "resistivity_times_mean_free_path_along_best_axis_1e-16_ohm_m2": 39.0, "resistivity_times_mean_free_path_along_worst_axis_1e-16_ohm_m2": 72.6}, "ground_state": {"method": "r²SCAN", "program": "dft", "energy_above_hull_meV_per_atom": 33, "magnetic_order": "none"}, "notes_on_the_results": {"notes": ["The plasma frequency is 2.30 eV along a, 2.28 along b and 1.49 normal to the ab plane, with a root mean square of 2.06. On their own k-mesh, these sums have 0.44 states per eV and atom at the Fermi level.", "The resistivity times λ is 39.0 × 10⁻¹⁶ Ω m² along b, 40.9 at 4° from a and 72.6 at 4° from the normal to the ab plane, with a harmonic mean of 47.0."]}, "run_times": {"this_property": ["r²SCAN single point with band energies, 7 runs (10 atoms, 120 k-points): from 11 s (bands at 160 k-points) to 47 s (bands at 1,131 k-points) on 16 vCPUs (AMD EPYC), summing to 2.8 min.", "BoltzTraP2, band interpolation and Boltzmann transport, 4 runs (10 atoms, 6 bands): from 3 s (59 irreducible k-points) to 6 s (1,131 irreducible k-points) on 4 vCPUs (AMD EPYC), summing to 15 s.", "Together these used 46 vCPU-minutes."]}}